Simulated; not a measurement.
{"formula": "LiCaAlN2", "space_group": "P2_1/c", "property": "phonon spectrum", "method": {"name": "harmonic phonons by finite displacements in r²SCAN", "program": "The DFT code for the forces and phonopy 4.13 for the interpolation, with our own scripts for the force constants and sums", "known_error": "In our tests of r²SCAN on insulators without moments, the highest optical frequency at Γ, without any longitudinal shift, was typically 1.3% from the measured one (91 crystals) and the entropy at 298 K 1.2% (62), with nine in ten within about 6 and 4%, but one soft polar mode was 30% too low."}, "notes": ["The force constants are from frozen waves at 8 distinct wavevectors, on a superlattice that is at least 11 Å across.", "The LO–TO splitting is from Born charges and ε∞ found by perturbation theory with r²SCAN.", "The optical frequencies at Γ are without the shift of the longitudinal modes.", "The sums over the modes are given whether or not the crystal survives to each temperature, and leave out anharmonicity and thermal expansion.", "An instability between the calculated wavevectors could be missed, as could a weak one to a uniform strain.", "The Debye temperature is that of a Debye spectrum with the same mean frequency, and can lie far from the usual one, which rests on the sound waves.", "The dispersion's lines are in the reciprocal axes of the conventional cell, and run from Γ up to the wave that doubles the primitive cell. A point with * is interpolated, which is least sure for the lowest branches, and can make a real mode imaginary. At ζ = 0 the longitudinal modes have their shift for that direction.", "Wavevectors q are in the reciprocal axes of the conventional cell.", "The remaining notes are on the crystal's structure and ground state.", "The gap in r²SCAN is typically 20 to 30% too narrow, by our tests."], "values": {"has_imaginary_modes": false, "highest_frequency_cm-1": 773, "optical_frequencies_at_gamma_cm-1": [136, 144, 169, 199, 202, 215, 216, 223, 238, 251, 254, 268, 287, 294, 295, 311, 325, 329, 348, 362, 363, 381, 386, 402, 407, 414, 415, 438, 448, 450, 460, 487, 495, 500, 500, 508, 508, 518, 520, 532, 539, 551, 558, 571, 574, 581, 581, 589, 602, 605, 610, 619, 630, 652, 667, 686, 706], "highest_longitudinal_frequency_at_gamma_cm-1": 773, "frequencies_at_zone_boundary_cm-1": {"q = (0, 1/2, 0)": [111, 111, 153, 153, 157, 157, 192, 192, 207, 207, 215, 215, 237, 237, 254, 254, 307, 307, 326, 326, 343, 343, 382, 382, 386, 386, 402, 402, 411, 411, 450, 450, 458, 458, 484, 484, 493, 493, 513, 513, 532, 532, 539, 539, 558, 558, 567, 567, 591, 591, 599, 599, 634, 634, 634, 634, 652, 652, 740, 740], "q = (1/2, 0, 0)": [130, 138, 148, 152, 155, 179, 193, 211, 224, 230, 233, 234, 239, 247, 260, 263, 274, 281, 305, 317, 324, 328, 364, 375, 375, 377, 394, 398, 401, 409, 447, 456, 457, 458, 465, 484, 499, 499, 506, 509, 527, 532, 541, 544, 554, 556, 561, 573, 587, 603, 603, 606, 611, 633, 639, 649, 674, 683, 699, 764], "q = (1/2, 0, 1/2)": [132, 132, 164, 164, 189, 189, 197, 197, 205, 205, 222, 222, 254, 254, 268, 268, 279, 279, 316, 316, 321, 321, 343, 343, 389, 389, 394, 394, 408, 408, 441, 441, 454, 454, 465, 465, 487, 487, 520, 520, 524, 524, 536, 536, 554, 554, 570, 570, 594, 594, 604, 604, 636, 636, 642, 642, 693, 693, 730, 730], "q = (0, 0, 1/2)": [135, 135, 148, 148, 176, 176, 191, 191, 209, 209, 220, 220, 258, 258, 268, 268, 289, 289, 306, 306, 341, 341, 357, 357, 390, 390, 410, 410, 416, 416, 443, 443, 457, 457, 467, 467, 480, 480, 519, 519, 528, 528, 547, 547, 551, 551, 560, 560, 592, 592, 602, 602, 623, 623, 639, 639, 674, 674, 742, 742], "q = (1/2, 1/2, 1/2)": [143, 143, 164, 164, 195, 195, 196, 196, 202, 202, 227, 227, 235, 235, 280, 280, 281, 281, 319, 319, 321, 321, 340, 340, 386, 386, 393, 393, 434, 434, 438, 438, 460, 460, 470, 470, 489, 489, 509, 509, 525, 525, 538, 538, 546, 546, 558, 558, 585, 585, 597, 597, 647, 647, 665, 665, 706, 706, 711, 711], "q = (0, 1/2, 1/2)": [143, 143, 155, 155, 170, 170, 197, 197, 216, 216, 227, 227, 256, 256, 281, 281, 284, 284, 320, 320, 321, 321, 343, 343, 389, 389, 402, 402, 427, 427, 446, 446, 458, 458, 466, 466, 487, 487, 514, 514, 537, 537, 542, 542, 556, 556, 558, 558, 588, 588, 589, 589, 632, 632, 638, 638, 690, 690, 731, 731], "q = (1/2, 1/2, 0)": [152, 152, 164, 164, 169, 169, 177, 177, 204, 204, 228, 228, 264, 264, 272, 272, 297, 297, 300, 300, 322, 322, 368, 368, 380, 380, 396, 396, 408, 408, 441, 441, 464, 464, 486, 486, 495, 495, 509, 509, 532, 532, 540, 540, 544, 544, 570, 570, 586, 586, 606, 606, 631, 631, 641, 641, 686, 686, 734, 734]}, "dispersion_cm-1": {"(ζ, 0, 0)": {"ζ = 0": [0, 0, 0, 136, 144, 169, 202, 210, 215, 216, 226, 238, 251, 255, 268, 287, 294, 295, 311, 326, 329, 362, 363, 381, 386, 402, 407, 407, 415, 432, 438, 448, 450, 460, 487, 496, 500, 500, 508, 514, 518, 520, 532, 539, 551, 558, 571, 574, 581, 581, 589, 605, 610, 611, 630, 652, 661, 686, 706, 767], "ζ = 1/4*": [81, 83, 127, 140, 148, 173, 192, 211, 220, 221, 223, 233, 243, 258, 268, 276, 286, 288, 303, 322, 329, 365, 370, 373, 376, 382, 399, 406, 406, 413, 444, 452, 453, 463, 474, 490, 498, 501, 505, 511, 522, 526, 539, 540, 553, 559, 563, 572, 587, 594, 597, 605, 611, 626, 632, 650, 668, 684, 703, 766], "ζ = 1/2": [130, 138, 148, 152, 155, 179, 193, 211, 224, 230, 233, 234, 239, 247, 260, 263, 274, 281, 305, 317, 324, 328, 364, 375, 375, 377, 394, 398, 401, 409, 447, 456, 457, 458, 465, 484, 499, 499, 506, 509, 527, 532, 541, 544, 554, 556, 561, 573, 587, 603, 603, 606, 611, 633, 639, 649, 674, 683, 699, 764]}, "(0, ζ, 0)": {"ζ = 0": [0, 0, 0, 136, 159, 169, 199, 202, 215, 218, 223, 238, 254, 268, 269, 287, 295, 297, 311, 325, 329, 348, 363, 375, 381, 386, 402, 408, 414, 415, 438, 448, 450, 483, 487, 495, 500, 503, 508, 508, 519, 520, 532, 539, 551, 571, 574, 581, 581, 589, 596, 602, 610, 619, 630, 652, 667, 667, 706, 757], "ζ = 1/4*": [63, 79, 104, 133, 158, 164, 197, 202, 210, 219, 221, 230, 243, 254, 267, 269, 292, 302, 318, 329, 333, 353, 372, 375, 384, 391, 400, 404, 406, 417, 444, 450, 451, 470, 487, 487, 493, 499, 509, 516, 521, 532, 533, 544, 551, 563, 572, 577, 582, 589, 598, 600, 618, 629, 632, 647, 653, 663, 721, 753], "ζ = 1/2": [111, 111, 153, 153, 157, 157, 192, 192, 207, 207, 215, 215, 237, 237, 254, 254, 307, 307, 326, 326, 343, 343, 382, 382, 386, 386, 402, 402, 411, 411, 450, 450, 458, 458, 484, 484, 493, 493, 513, 513, 532, 532, 539, 539, 558, 558, 567, 567, 591, 591, 599, 599, 634, 634, 634, 634, 652, 652, 740, 740]}, "(0, 0, ζ)": {"ζ = 0": [0, 0, 0, 136, 144, 169, 202, 207, 215, 216, 238, 244, 251, 257, 268, 287, 294, 295, 311, 326, 329, 349, 362, 363, 381, 386, 402, 407, 414, 415, 438, 448, 450, 460, 487, 500, 500, 505, 508, 518, 520, 532, 539, 539, 558, 571, 574, 580, 581, 581, 589, 605, 610, 618, 630, 634, 652, 686, 706, 769], "ζ = 1/4*": [80, 81, 122, 145, 150, 171, 195, 205, 208, 211, 226, 245, 252, 259, 260, 284, 287, 291, 298, 339, 345, 345, 353, 366, 372, 394, 399, 405, 414, 416, 444, 446, 447, 465, 476, 485, 488, 490, 517, 521, 528, 530, 536, 537, 555, 562, 565, 571, 587, 588, 604, 607, 609, 620, 634, 643, 656, 682, 718, 762], "ζ = 1/2": [135, 135, 148, 148, 176, 176, 191, 191, 209, 209, 220, 220, 258, 258, 268, 268, 289, 289, 306, 306, 341, 341, 357, 357, 390, 390, 410, 410, 416, 416, 443, 443, 457, 457, 467, 467, 480, 480, 519, 519, 528, 528, 547, 547, 551, 551, 560, 560, 592, 592, 602, 602, 623, 623, 639, 639, 674, 674, 742, 742]}}, "density_of_states": {"bin_width_cm-1": 40, "percent_of_modes": [0, 0, 1, 5, 6, 8, 6, 6, 5, 7, 6, 8, 7, 10, 7, 7, 4, 3, 2, 0]}, "mean_frequency_cm-1": 418, "mean_frequency_by_element_cm-1": {"Li": 456, "Ca": 231, "Al": 421, "N": 490}, "debye_temperature_of_the_mean_frequency_K": 802, "widest_gap_cm-1": 0, "zero_point_energy_meV_per_atom": 77.7, "vibrational_free_energy_meV_per_atom": {"50 K": 78, "100 K": 77, "200 K": 72, "298 K": 61, "600 K": -8, "1000 K": -153}, "vibrational_entropy_J_per_K_mol_atoms": {"50 K": 0.3, "100 K": 2.1, "200 K": 8.1, "298 K": 14.2, "600 K": 28.6, "1000 K": 40.6}, "isochoric_heat_capacity_J_per_K_mol_atoms": {"50 K": 1.0, "100 K": 4.8, "200 K": 12.9, "298 K": 17.7, "600 K": 22.7, "1000 K": 24.1}, "isochoric_specific_heat_at_298_K_J_per_g_K": 0.868, "mean_on_site_force_constant_N_per_m": {"Li": 92, "Ca": 147, "Al": 327, "N": 216}, "rms_displacement_along_one_axis_at_298_K_Å": {"Li": 0.098, "Ca": 0.073, "Al": 0.061, "N": 0.068}, "rms_displacement_along_one_axis_at_0_K_Å": {"Li": 0.078, "Ca": 0.046, "Al": 0.043, "N": 0.053}, "rms_displacement_by_axis_at_298_K_Å": {"Li": {"a": 0.09, "b": 0.111, "c": 0.091}, "Ca": {"a": 0.077, "b": 0.073, "c": 0.069}, "Al": {"a": 0.059, "b": 0.061, "c": 0.062}, "N": {"a": 0.068, "b": 0.069, "c": 0.067}}}, "structure": {"cell": {"a": 5.751, "b": 6.845, "c": 5.783, "beta": 90.19}, "sites": [["Li", "4e", 0.132, 0.099, 0.0913], ["Ca", "4e", 0.4723, 0.1284, 0.759], ["Al", "4e", 0.1205, 0.6397, 0.0736], ["N", "4e", 0.2116, 0.1067, 0.4344], ["N", "4e", 0.2314, 0.647, 0.3928]], "relaxed_in": "r²SCAN", "starting_structure": "a calculated one from the Materials Project"}, "ground_state": {"method": "r²SCAN", "program": "dft", "energy_above_hull_meV_per_atom": 0, "magnetic_order": "none"}, "notes_on_the_results": {"notes": ["The zone's boundary is listed only where a wave doubles the cell. The softest mode there has 58% of its kinetic energy on Ca, 20% on Al and 15% on N. Ca moves furthest.", "The spectrum has no gap wider than 6 cm⁻¹."]}, "run_times": {"this_property": ["r²SCAN single point, 33 runs (20 atoms, 64 k-points): 17 to 23 s each on 4 vCPUs (AMD EPYC), summing to 11 min.", "r²SCAN single point, 106 runs (40 atoms, 32 k-points): 10 to 18 s each on 16 vCPUs, summing to 24 min.", "r²SCAN DFPT permittivity and Born charges with their ground state (20 atoms, 36 k-points, further k-points of its own for the field's response): 16 s on 16 vCPUs (AMD EPYC).", "phonopy, phonon spectrum and thermal properties from given force constants (20 atoms): 5 s on 4 vCPUs (AMD EPYC).", "phonopy, phonon density of states from given force constants (20 atoms): 2 s on 4 vCPUs (AMD EPYC).", "phonopy, phonon dispersion from given force constants (20 atoms): 2 s on 4 vCPUs (AMD EPYC).", "Together these used 7.3 vCPU-hours."]}}